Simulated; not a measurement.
{"material": "amorphous Ga₀.₇Ti₀.₃O₁.₆₅ on GaN", "family": "amorphous insulators on GaN and silicon carbide", "design": {"channel": "GaN", "host": "Ga", "guest": "Ti", "share": 0.3, "nitrogen": 0}, "what": "band alignment of amorphous Ga₀.₇Ti₀.₃O₁.₆₅ on GaN(0001)", "method": "The line-up is the mean of 10 stacks in r²SCAN, and the insulator's edges are the median of 6 vibrating cells in dielectric-dependent PBE0. All were quenched with the learned potential PET-MAD. The channel's edges are HSE06's, with spin–orbit coupling. The code is our DFT code, but for the channel's lattice and spin–orbit shift and the permittivity, which are VASP's. The interfaces are abrupt, with no interlayer. A stack has a gap if r²SCAN gives it over 0.3 eV at its one k-point. The others are averaged in, and the barriers are unsound if they are the majority. The optical permittivity is from r²SCAN in VASP.", "check_against_measurements": {"summary": "Barriers for holes were compared with 18 photoemission values from three groups, mostly of simple oxides on GaN. A change of insulator within one group's values was 0.63 eV off, against 1.03 eV for predicting no change, but among the metal oxides alone it was hardly better than predicting no change. Barriers for electrons failed the same check (1.6 eV off, no better than no change), and oxynitrides, the interface's own dipole and the other properties are unchecked.", "properties": {"barrier for holes": {"bar": "missed, with an error in a change of 0.63 eV, where 0.5 was allowed and predicting no change gives 1.03", "least_change_taken_as_resolved": "0.65 eV"}}, "failed": {"barrier for electrons": "an error in a change of 1.63 eV, against a bar of 0.50 and 1.60 for predicting no change"}}, "known_limit": "Against 12 measured cases on GaN and SiC, ten of this method's conduction edges were within about 0.8 eV, as often high as low. MgO's was about 3 eV too low, and that of an oxide of Al and Ti 1.5 eV too high. So a change in the barrier for electrons between insulators was no better than predicting none.", "caveats": ["By our own rule, a cell is partly crystallised if its cations' strongest Bragg peak is over half a perfect crystal's. Glassy ones have 0.15 to 0.4 of it, and some lie between.", "The hybrid's gaps of these glasses can miss those of real films by about 2 eV either way. Silica's is 9.9 eV against a measured 8.9 (Afanas'ev and Stesmans, 2000), and MgO's barriers on GaN are 2.3 eV for holes and 0.1 for electrons, against a measured 1.2 and 2.8 (Supardan and colleagues, 2019)."], "against_photoemission": "This very pair wasn't compared. In the check's Ga₂O₃ on GaN, the insulator's conduction edge over the channel's valence edge is 0.38 eV below one group's measured value, and the barrier for holes is within 0.1 eV of one group's measured value. This design may miss by another amount.", "percent_of_stacks_with_a_gap": 100.0, "channel_gap_ev": 3.154, "values": {"electron_barrier_ev": 0.916, "hole_barrier_ev": 1.155, "insulator_gap_ev": 5.225, "density_g_cm3": 4.317, "optical_permittivity": 3.647}, "standard_errors_of_sampling": {"electron_barrier_ev": 0.112, "hole_barrier_ev": 0.106, "insulator_gap_ev": 0.116, "density_g_cm3": 0.049, "optical_permittivity": 0.052}, "partly_crystallised_but_counted_with_the_rest": {"stacks": "0 of 10", "cells_of_the_glass": "0 of 6"}, "definitions": "The barrier for holes is the channel's valence edge less the insulator's, and that for electrons is the insulator's conduction edge less the channel's. By our own rule, the glass's valence edge passes over one filled level for every 20 anions, which in oxides usually puts it 0.2 to 0.7 eV under the highest, and with nitrogen can put it further. Its conduction edge passes over up to as many empty levels that are spread over fewer than ten atoms.", "run_times": ["r²SCAN and HSE06 on the channel's crystal in our DFT code (4 atoms): 11 s on 16 vCPUs (Intel Xeon).", "melt, quench and vibrations of the glass with PET-MAD, 6 runs (114 atoms): 1,312 to 3,942 s each on 4 vCPUs (AMD EPYC, Intel Xeon).", "r²SCAN relaxation of the glass in our DFT code, 6 runs (114 atoms): 257 to 960 s each on 16 vCPUs (AMD EPYC, Intel Xeon).", "levels of the glass in our DFT code, once with HSE06 and twice with dielectric-dependent PBE0, 6 runs (114 atoms): 387 to 901 s each on 16 vCPUs (AMD EPYC, Intel Xeon).", "melt and quench of the insulator on the channel with PET-MAD, 10 runs (299 atoms): 1,217 to 10,978 s each on 16 vCPUs (AMD EPYC).", "r²SCAN relaxation of the stack in our DFT code, 10 runs (389 atoms): 311 to 1,018 s each on 16 vCPUs (AMD EPYC, Intel Xeon)."]}